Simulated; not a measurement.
{"formula": "BiInS3", "space_group": "Pnma", "property": "relaxed structure and formation energy", "method": {"name": "r²SCAN+rVV10", "program": "dft", "known_error": "On compounds with a large volume per atom in our tests, it missed measured formation enthalpies by 0.06 eV per atom and volumes by 1.7% on average. Its competing phases and elements may have used one too. Put on one zero, their energies agreed within 0.13 meV per atom in nine of ten, but about one magnetic run in fifty ended in another state."}, "notes": ["A learned potential took the relaxation's first steps, and DFT finished it. No distortion of lower symmetry was looked for, except any that an order of spins or orbitals brings, so the crystal may be unstable against one.", "The values with spin–orbit coupling rest on a further run, with no atom moved. All the others leave it out. In our tests on four compounds of Pb, formation energies lay 0.12 eV per atom below measured enthalpies on average without the coupling, and 0.03 below with it.", "The hull is built from a list of measured and predicted phases of these elements, in the same method. Most of those were relaxed by a learned potential and then loosely by DFT, which in a few left the potential's cell as it was.", "Without spin–orbit coupling, which lowers free atoms of Tl, Pb, Bi and Po, the cohesive energy is too high.", "A label such as S1 counts that element's sites, in the structure's order.", "The formation energy is relative to rhombohedral Bi, fcc In and orthorhombic S₈.", "Without spin–orbit coupling, the gap in r²SCAN+rVV10 of a compound of Pb, Bi or Po can be far wider than the real one, as it is in PbTe and Bi₂Te₃.", "With spin–orbit coupling a gap in r²SCAN+rVV10 is usually too narrow, so it needn't be nearer the real one than the gap without."], "caution": "Some of these results are doubtful; see the notes after them.", "structure": {"cell": {"a": 9.333, "b": 3.903, "c": 13.11}, "sites": [["Bi", "4c", 0.0166, 0.25, 0.155], ["In", "4c", 0.1571, 0.25, 0.5428], ["S", "4c", 0.1605, 0.25, 0.9776], ["S", "4c", 0.3053, 0.25, 0.7095], ["S", "4c", 0.4965, 0.25, 0.1153]], "relaxed_in": "r²SCAN+rVV10", "before_relaxation": {"source": "a calculated one from the Alexandria database", "space_group": "Pnma", "cell": {"a": 9.57, "b": 3.969, "c": 13.222}, "sites": [["Bi", "4c", 0.0207, 0.25, 0.1484], ["In", "4c", 0.1536, 0.25, 0.5427], ["S", "4c", 0.1616, 0.25, 0.9737], ["S", "4c", 0.3067, 0.25, 0.7049], ["S", "4c", 0.4952, 0.25, 0.1155]]}}, "values": {"formation_energy_eV_per_atom": -0.623, "energy_above_hull_meV_per_atom": 0, "cohesive_energy_eV_per_atom": 3.51, "band_gap_eV": 1.73, "gap_is_direct": false, "least_direct_gap_eV": 1.94, "density_g_per_cm3": 5.84, "volume_Å3_per_atom": 23.88, "magnetic_order": "none", "formation_energy_with_spin_orbit_eV_per_atom": -0.562, "band_gap_with_spin_orbit_eV": 1.41, "least_direct_gap_with_spin_orbit_eV": 1.62, "dimensions_of_bonding": 3, "is_polar": false, "nearest_neighbours_Å": {"In–S": 2.56, "Bi–S": 2.66}, "neighbours": {"Bi": "6 S (3 at 2.66 to 2.69 and 3 at 3.02 to 3.09 Å)", "In": "6 S at 2.56 to 2.73 Å [InS₆ octahedron, angles 86 to 97°]", "S1": "3 Bi (1 at 2.69 and 2 at 3.09 Å) and 2 In at 2.73 Å", "S2": "1 In at 2.59 Å and 2 Bi at 2.66 Å", "S3": "3 In (1 at 2.56 and 2 at 2.60 Å) and 1 Bi at 3.02 Å"}, "shortest_distances_of_other_pairs_Å": {"In–In": 3.7, "Bi–Bi": 3.9, "Bi–In": 3.9}, "lowest_mixture_of_other_formulas": [{"formula": "Bi3In5S12", "space_group": "C2/m", "share_of_atoms": 0.8, "formation_energy_eV_per_atom": -0.658, "structure_is_from": "the Materials Project"}, {"formula": "Bi2S3", "space_group": "Pnma", "share_of_atoms": 0.2, "formation_energy_eV_per_atom": -0.454, "structure_is_from": "the Materials Project"}], "energy_above_that_mixture_meV_per_atom": -6}, "measured": ["Measured on InBiS3 (Pnma): band gap 1.3 eV (film, 500 nm, optical absorption)."], "notes_on_the_results": {"notes": ["Through its 6 S, Bi shares edges with 4 Bi and 3 In, and corners with 5 In. Through its 6 S, In shares edges with 3 Bi and 4 In, and corners with 5 Bi.", "Learned potentials relaxed some other structures of this formula and put them higher, and DFT didn't calculate them, so one may still be lower. The nearest is in space group P2_1/m, and is estimated to lie about 30 meV per atom higher.", "The relaxed crystal is itself among the listed phases, one built by analogy with a form of InSbS₃.", "No moments survive from a start with parallel spins.", "The band gap is indirect, from a point near k = (0.11, 0.19, 0) to Γ. The least direct gap lies at Γ. Here k is in the reciprocal axes of the conventional cell."]}, "run_times": {"relaxation_and_ground_state": ["The learned potential PET-MAD, first guess at the structure, which DFT may not use (20 atoms): 9 s on 4 vCPUs (Intel Xeon).", "r²SCAN+rVV10 single point, 2 runs (20 atoms): 9 s (16 k-points) and 17 s (20 k-points, spin-polarised) on 4 vCPUs (AMD EPYC).", "r²SCAN+rVV10 relaxation, 2 runs (20 atoms): 13 s (84 k-points, 2 steps) and 15 s (20 k-points, 9 steps) on 16 vCPUs (AMD EPYC).", "r²SCAN+rVV10 single point with band energies, 2 runs (20 atoms, 20 k-points): 6 s (bands at 26 k-points) and 13 s (bands at 67 k-points) on 16 vCPUs (AMD EPYC).", "r²SCAN+rVV10 single point with band energies, 2 runs (20 atoms, 20 k-points): 12 s (bands at 7 k-points) and 14 s (bands at 10 k-points) on 4 vCPUs (AMD EPYC).", "r²SCAN+rVV10+SOC single point with band energies, 2 runs (20 atoms, 16 k-points): 18 s (with a search for the band edges over many further k-points) and 21 s (bands at 15 k-points) on 16 vCPUs.", "Together these used 27 vCPU-minutes."]}}